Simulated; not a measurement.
{"formula": "SrRu2O6", "space_group": "P-31m", "property": "vacancy", "of": {"defect": "Sr vacancy", "charge": 0}, "method": {"name": "r²SCAN supercell, relaxed in a fixed cell", "program": "dft", "known_error": "In 25 pure metals the vacancy's energy was 0.3 eV from the measured one on average and up to 1.1 eV off, and five vacancies other than O's in compounds with a gap were 0.2 to 1.1 eV too low; no alloy or metallic compound was checked, and of magnetic compounds only two oxides, whose O vacancies were 0.3 and 0.9 eV too high."}, "notes": ["It is in an antiferromagnetic supercell of 72 atoms that repeats every 10.4 Å.", "In the compound the chemical potential of Sr is at most its element's, and wherever it is lower, the vacancy costs less by as much.", "Only the neutral defect was calculated, though in a crystal with a gap a charged one may cost less.", "The remaining notes are on the crystal's structure and ground state.", "r²SCAN can choose the wrong magnetic order, or give one to a crystal that really has none."], "caution": "Some of these results are doubtful; see the notes after them.", "values": {"formation_energy_with_its_atom_put_in_its_element_eV": 9.64, "the_same_with_no_atom_moved_eV": 10.1, "element_as": "fcc Sr (space group Fm-3m, ferromagnetic in r²SCAN, unlike the real metal; the moments lower that metal by about 8 meV per Sr atom)", "change_of_net_moment_muB": 0.0}, "structure": {"cell": {"a": 5.216, "c": 5.255}, "sites": [["Sr", "1a", 0, 0, 0], ["Ru", "2d", "1/3", "2/3", 0.5], ["O", "6k", 0.379, 0, 0.2999]], "relaxed_in": "r²SCAN", "starting_structure": "a calculated one from the Materials Project"}, "ground_state": {"method": "r²SCAN", "program": "dft", "energy_above_hull_meV_per_atom": 0, "magnetic_order": "antiferromagnetic"}, "notes_on_the_results": {"notes": ["Relaxing moves the nearest atoms: 6 O by 0.08 Å outwards on average.", "The crystal's gap in r²SCAN is 1.07 eV, and the vacancy leaves 2.0 empty states about 0.2 eV above the valence band.", "Many real oxides, nitrides and halides trap a hole on one or two anions beside a cation's vacancy, and a functional without exact exchange tends to spread it. So such a vacancy's empty levels may lie much deeper in the gap, and nothing here shows that it is a shallow acceptor.", "A learned potential (PET-OMat) gave DFT its first guess, and found no other low minimum by pushing the atoms around this vacancy. Two further starting structures for DFT had a new bond between two of the vacancy's anions. One of those gave the lowest form, though those anions moved apart again. Also relaxed: the same site from its first guess, 0.01 eV higher (its largest move is O's 0.08 Å).", "The remaining notes are on the crystal's structure and ground state.", "Without a U, the gap in r²SCAN of a compound with moments on an open d shell can be several times too narrow.", "The ground state leaves out spin–orbit coupling, which is strong on Ru, and can change or remove the moments, and with them the order and any gap."]}, "run_times": {"this_property": ["The learned potential PET-OMat, relaxations of a supercell with a vacancy (71 atoms, 1 defect position): 38 s on 16 vCPUs (Intel Xeon).", "r²SCAN relaxation in a fixed cell, 4 runs (2×2×2 k-mesh, spin-polarised): from 43 s (71 atoms, 5 steps) to 3.7 min (71 atoms, 11 steps) on 16 vCPUs (AMD EPYC), summing to 8.0 min.", "r²SCAN single point, 7 runs (71 atoms, spin-polarised): from 29 s (2×2×2 k-mesh) to 2.2 min (3×3×3 k-mesh) on 16 vCPUs (AMD EPYC), summing to 7.5 min.", "r²SCAN single point, 2 runs (18 atoms, spin-polarised): 11 s (32 k-points) and 15 s (108 k-points) on 4 vCPUs (AMD EPYC).", "Together these used 4.3 vCPU-hours.", "Its runs, timed or not, include those on the perfect crystal, but not any shared ones behind its element's energy."]}}